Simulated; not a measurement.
{"formula": "CaPtNpO6", "space_group": "P-31c", "property": "electric field gradients and quadrupole couplings", "method": {"name": "r²SCAN", "program": "dft", "known_error": "In our tests on 74 crystals, none a known magnet or with a U, 83 quadrupole couplings lay typically 10% from the measured ones, but small ones can be far off, and in four salts with nearly degenerate d orbitals Fe's Mössbauer splittings were mostly 1.6 to 3 times too large."}, "notes": ["The gradients are for atoms at rest. Vzz is the tensor's principal value of largest size. A coupling is the size of eQVzz/h, for the isotope's tabulated quadrupole moment Q (Stone, IAEA, INDC(NDS)-0833, 2021).", "Spin–orbit coupling is left out, which can move the gradients at and beside Pt and Np. In our tests it moved some heavy elements' by next to nothing, and Bi's in Bi₂Se₃ by over half.", "The gradients are those of the magnetic state, whose order, uneven filling of the orbitals or slight distortion can give a site a gradient or an asymmetry that the structure's symmetry forbids. Where it makes a site's atoms differ, the largest is given. An NQR line leaves out the hyperfine field of that order, which would split it.", "The remaining notes are on the crystal's structure and ground state.", "A partly filled 5f shell has several states in r²SCAN, and a calculation can end in one that is up to 0.1 eV per atom above the lowest, with another gap and another ranking of the magnetic orders.", "The ground state's moments on neptunium are the spins alone, without the orbital moments that spin–orbit coupling brings. The real moments on neptunium, and their order, may be quite different, or they may vanish.", "r²SCAN puts the filled 5f levels of neptunium too high and the empty ones too low, so the real gap may be much wider than r²SCAN's, as it was by 1.5 to 2 eV in our tests of three dioxides.", "With spin–orbit coupling a gap in r²SCAN is usually too narrow, so it needn't be nearer the real one than the gap without.", "r²SCAN can choose the wrong magnetic order, or give one to a crystal that really has none."], "caution": "The crystal's structure or ground state is in some doubt; see the notes after the results.", "structure": {"cell": {"a": 5.283, "c": 10.284}, "sites": [["Ca", "2b", 0, 0, 0], ["Pt", "2c", "1/3", "2/3", 0.25], ["Np", "2d", "2/3", "1/3", 0.25], ["O", "12i", 0.0089, 0.3569, 0.1408]], "relaxed_in": "r²SCAN", "starting_structure": "a calculated one from the Alexandria database"}, "values": {"sites": {"Ca": {"Vzz_1e21_V_per_m2": -1.62, "asymmetry": 0.0, "isotope": "43Ca", "quadrupole_coupling_size_MHz": 1.6, "highest_NQR_line_MHz": 0.342}, "Pt": {"Vzz_1e21_V_per_m2": null}, "Np": {"Vzz_1e21_V_per_m2": null}, "O": {"Vzz_1e21_V_per_m2": 10.9, "asymmetry": 0.46, "Vzz_axis": "towards a neighbouring Pt", "isotope": "17O", "quadrupole_coupling_size_MHz": 6.75, "highest_NQR_line_MHz": 1.95}}}, "ground_state": {"method": "r²SCAN", "program": "dft", "energy_above_hull_meV_per_atom": 33, "magnetic_order": "ferromagnetic", "kind_of_order_is_decided_in_this_method": false}, "notes_on_the_results": {"notes": ["In 10²¹ V/m², Vzz comes out as −6.81 (asymmetry 0.00) at Pt. That isn't given as a value, since it's what is left of large parts that cancel, on which our codes have disagreed.", "In 10²¹ V/m², Vzz comes out as +25.8 (asymmetry 0.00) at Np. That isn't given as a value, since the f shell may be partly filled, and this calculation can't be relied on for which of its orbitals are filled.", "By Löwdin's projections, O's p orbital along the axis of Vzz holds 1.45 electrons, and the two across it 1.67 each on average. These counts move charge from anions to cations, so they compare only between sites with like neighbours, and to about 0.03 electron. In our tests such counts followed large changes of a gradient, but not always those of about 10%.", "The remaining notes are on the crystal's structure and ground state.", "The magnetic order is undecided, since the lowest states are too close to rank with confidence."]}, "run_times": {"this_property": ["r²SCAN single point with electric field gradients (18 atoms, 196 k-points, spin-polarised): 17 s on 16 vCPUs (Intel Xeon).", "r²SCAN single point (18 atoms, 196 k-points, spin-polarised): 34 s on 16 vCPUs (Intel Xeon).", "Together these used 14 vCPU-minutes."]}}